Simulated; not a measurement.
{"formula": "MgInGaSe4", "space_group": "I-4", "property": "lattice thermal conductivity", "of": {"temperature_K": 600}, "method": {"name": "the phonons' Boltzmann equation with three-phonon, four-phonon and isotope scattering, and wave-like tunnelling between branches, on forces from r²SCAN+rVV10", "program": "The DFT code, phono3py 4.13 and FourPhonon 1.3, with our own scripts for the force constants", "known_error": "In our test of r²SCAN near 300 K on 44 crystals that are bonded in three dimensions, it lay typically 13% above single crystals' measured values and 50% above polycrystals', and one in ten was off by a factor of 2."}, "notes": ["In and Ga are ordered here on sites with like surroundings, over which a real sample may mix them at random. The conductivity is the ordered model's. Scattering by disorder is left out, so the disordered alloy's may be several times lower, above all where it mixes unlike masses.", "The conductivity is a mean over directions, for the perfect lattice as it is at 0 K, whether or not that survives to this temperature.", "The force constants were fitted to the forces in 206 randomly displaced supercells, with Born charges found by perturbation theory with r²SCAN.", "The strongest bonds set the cubic forces' share, which says little of a loosely held atom.", "The carriers' medians are weighted by the heat that each mode carries, and that of the free path needn't be the product of the other two. These medians follow whichever modes still carry the heat, so more scattering can raise them.", "Branches are counted from the lowest at each wavevector.", "The phonons' mesh has 1,694 wavevectors, and a listed mode's share of the heat is that of all its equivalent wavevectors together. The modes nearest Γ also stand for the longer waves that the mesh misses, so their shares, and those of the lowest frequencies, depend on the mesh. The four-phonon rates are sampled at random, so the lifetime and share of a mode that is scattered mostly that way can be far off.", "Tunnelling between branches is in the conductivity, and is left out of the shares of the heat and of the medians.", "Wavevectors q are in the reciprocal axes of the conventional cell.", "The remaining notes are on the crystal's structure and ground state.", "The gap in r²SCAN+rVV10 is typically 20 to 30% too narrow, by our tests."], "values": {"conductivity_W_per_m_K": 2.4, "conductivity_by_axis_W_per_m_K": {"a": 2.0, "b": 2.0, "c": 3.0}, "isotopically_pure_conductivity_W_per_m_K": 2.4, "conductivity_in_100_nm_grains_W_per_m_K": 1.6, "conductivity_by_axis_within_one_100_nm_grain_W_per_m_K": {"a": 1.3, "b": 1.3, "c": 2.0}, "frequency_below_which_heat_is_carried_in_100_nm_grains_cm-1": {"50%": 38, "90%": 82}, "percent_of_heat_by_the_lowest_three_branches_in_100_nm_grains": 84, "lattice_thermal_diffusivity_mm2_per_s": 1.6, "isochoric_heat_capacity_MJ_per_m3_K": 1.51, "heat_carriers": {"median_free_path_nm": 39, "median_speed_km_per_s": 1.9, "median_lifetime_ps": 17, "percent_of_heat_capacity_that_carries_half_the_heat": 0.98}, "frequency_below_which_heat_is_carried_cm-1": {"50%": 32, "90%": 64}, "percent_of_heat_by_frequency_cm-1": {"0 to 10": 5, "10 to 20": 22, "20 to 30": 19, "30 to 40": 20, "40 to 50": 17, "50 to 60": 6, "60 to 70": 2, "70 to 80": 2, "80 to 90": 2, "over 90": 5}, "percent_of_heat_by_branch": {"1": 35, "2": 30, "3": 24, "4": 2, "5": 1, "6": 2, "7 to 21": 7}, "modes_that_carry_the_most_heat": [{"branch": 3, "at": "q = (1/11, 0, 1/7)", "equivalent_wavevectors": 8, "frequency_cm-1": 25, "speed_km_per_s": 3.6, "lifetime_ps": 33, "percent_of_heat": 3.1}, {"branch": 3, "at": "q = (1/11, 0, 0)", "equivalent_wavevectors": 4, "frequency_cm-1": 17, "speed_km_per_s": 3.2, "lifetime_ps": 66, "percent_of_heat": 3.0}, {"branch": 1, "at": "q = (1/11, 0, 0)", "equivalent_wavevectors": 4, "frequency_cm-1": 10, "speed_km_per_s": 1.9, "lifetime_ps": 180, "percent_of_heat": 3.0}, {"branch": 2, "at": "q = (1/11, 0, 1/7)", "equivalent_wavevectors": 8, "frequency_cm-1": 16, "speed_km_per_s": 2.4, "lifetime_ps": 63, "percent_of_heat": 2.6}, {"branch": 2, "at": "q = (1/11, 0, 0)", "equivalent_wavevectors": 4, "frequency_cm-1": 12, "speed_km_per_s": 2.4, "lifetime_ps": 98, "percent_of_heat": 2.5}, {"branch": 3, "at": "q = (0, 0, 1/7)", "equivalent_wavevectors": 2, "frequency_cm-1": 15, "speed_km_per_s": 3.3, "lifetime_ps": 96, "percent_of_heat": 1.9}, {"branch": 1, "at": "q = (1/11, 0, 1/7)", "equivalent_wavevectors": 8, "frequency_cm-1": 9, "speed_km_per_s": 1.5, "lifetime_ps": 110, "percent_of_heat": 1.9}, {"branch": 1, "at": "q = (1/11, 1/11, 1/7)", "equivalent_wavevectors": 8, "frequency_cm-1": 14, "speed_km_per_s": 2.0, "lifetime_ps": 69, "percent_of_heat": 1.8}], "heat_capacity_weighted_anharmonic_linewidth_percent_of_frequency": 2.5, "that_linewidth_without_four_phonon_scattering_percent": 1.5, "cubic_forces_at_classical_thermal_displacements_percent_of_harmonic": 27, "four_phonon_percent_of_heat_carrying_phonons_scattering": 16, "tunnelling_percent_of_conductivity": 4}, "structure": {"cell": {"a": 5.873, "c": 10.936}, "sites": [["Mg", "2a", 0, 0, 0], ["In", "2b", 0, 0, 0.5], ["Ga", "2c", 0, 0.5, 0.25], ["Se", "8g", 0.2461, 0.2509, 0.8594]], "relaxed_in": "r²SCAN+rVV10", "starting_structure": "a calculated one from the Alexandria database"}, "ground_state": {"method": "r²SCAN+rVV10", "program": "dft", "energy_above_hull_meV_per_atom": 7, "magnetic_order": "none"}, "notes_on_the_results": {"notes": ["The conductivity would be 21% higher without four-phonon scattering, and 1% lower in the relaxation-time approximation.", "Our own correction for the longest sound waves, which phono3py's mesh samples poorly, gives 11% of the conductivity.", "The grains' walls are taken to scatter every phonon. The conductivity in grains includes 0.09 W/(m K) of tunnelling, which was calculated again with the walls' scattering added to the modes' widths. The values by axis within one grain include tunnelling.", "Tunnelling isn't calculated again for the mean values without four-phonon scattering and with one isotope of each element, but is held at 0.09 W/(m K).", "By the fitted force constants, the lowest optical mode at Γ is 71 cm⁻¹, moving the atoms mostly perpendicular to c, with 65% of its kinetic energy on Se and 25% on In; and the lowest mode of the waves that double the cell, at q = (1/2, 1/2, 0), is 37 cm⁻¹, with 54% of its kinetic energy on Se, 25% on In and 16% on Ga. Under 40 cm⁻¹ the fit can be off by tens of cm⁻¹, and can hide a weak instability. A mode can be low because its atoms are heavy, so these shares needn't show which atom is held most loosely.", "A separate calculation of its harmonic spectrum, by frozen waves, found no imaginary mode at its own wavevectors."]}, "run_times": {"this_property": ["Drawing of randomly displaced supercells: 2 s on 4 vCPUs (AMD EPYC).", "r²SCAN+rVV10 single point, 154 runs: from 5 s (35 atoms, 6 k-points) to 19 s (28 atoms, 12 k-points) on 16 vCPUs, summing to 29 min.", "r²SCAN+rVV10 single point, 56 runs: from 14 s (21 atoms, 9 k-points) to 24 s (28 atoms, 2×2×2 k-mesh) on 4 vCPUs (AMD EPYC), summing to 17 min.", "r²SCAN DFPT permittivity and Born charges with their ground state (7 atoms, 75 k-points, further k-points of its own for the field's response): 22 s on 16 vCPUs (AMD EPYC).", "phono3py and FourPhonon, phonon Boltzmann transport with three-phonon scattering and randomly sampled four-phonon processes, after a fit of force constants to given forces (7 atoms, 1,694 three-phonon q-points): 6.1 min on 16 vCPUs (AMD EPYC).", "Together these used 11 vCPU-hours."]}}